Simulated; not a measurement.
{"formula": "Gd3Sc5O12", "space_group": "Ia-3d", "property": "electric field gradients and quadrupole couplings", "method": {"name": "r²SCAN", "program": "dft", "known_error": "In our tests on 74 crystals, none a known magnet or with a U, 83 quadrupole couplings lay typically 10% from the measured ones, but small ones can be far off, and in four salts with nearly degenerate d orbitals Fe's Mössbauer splittings were mostly 1.6 to 3 times too large."}, "notes": ["The gradients are for atoms at rest. Vzz is the tensor's principal value of largest size. A coupling is the size of eQVzz/h, for the isotope's tabulated quadrupole moment Q (Stone, IAEA, INDC(NDS)-0833, 2021). A site's number counts its element's sites in the structure's order.", "Spin–orbit coupling is left out, which can move the gradients at and beside Gd. In our tests it moved some heavy elements' by next to nothing, and Bi's in Bi₂Se₃ by over half.", "The gradient at Gd is less sure than the known error says: in our tests on three metals, Gd's was 0.4 to 1.6 times the measured one.", "The gradients are those of the magnetic state, whose order, uneven filling of the orbitals or slight distortion can give a site a gradient or an asymmetry that the structure's symmetry forbids. Where it makes a site's atoms differ, the largest is given. An NQR line leaves out the hyperfine field of that order, which would split it.", "The remaining notes are on the crystal's structure and ground state.", "The gap in r²SCAN is typically 20 to 30% too narrow, by our tests.", "r²SCAN can choose the wrong magnetic order, or give one to a crystal that really has none."], "caution": "The crystal's structure or ground state is in some doubt; see the notes after the results.", "values": {"sites": {"Gd": {"Vzz_1e21_V_per_m2": 8.3, "asymmetry": 0.07, "isotope": "155Gd", "quadrupole_coupling_size_MHz": 255, "highest_NQR_line_MHz": 127}, "Sc1": {"Vzz_1e21_V_per_m2": -3.54, "asymmetry": 0.0, "Vzz_axis": "along ⟨111⟩", "isotope": "45Sc", "quadrupole_coupling_size_MHz": 18.9, "highest_NQR_line_MHz": 4.04}, "Sc2": {"Vzz_1e21_V_per_m2": -4.98, "asymmetry": 0.0, "Vzz_axis": "along ⟨100⟩", "isotope": "45Sc", "quadrupole_coupling_size_MHz": 26.5, "highest_NQR_line_MHz": 5.68}, "O": {"Vzz_1e21_V_per_m2": -1.73, "asymmetry": 0.65, "isotope": "17O", "quadrupole_coupling_size_MHz": 1.07, "highest_NQR_line_MHz": 0.301}}}, "structure": {"cell": {"a": 12.865}, "sites": [["Gd", "24c", 0.125, 0, 0.25], ["Sc", "16a", 0, 0, 0], ["Sc", "24d", 0.375, 0, 0.25], ["O", "96h", 0.0248, 0.059, 0.6516]], "relaxed_in": "r²SCAN", "starting_structure": "a calculated one from the Alexandria database"}, "ground_state": {"method": "r²SCAN", "program": "dft", "energy_above_hull_meV_per_atom": 91, "magnetic_order": "antiferromagnetic", "kind_of_order_is_decided_in_this_method": false}, "notes_on_the_results": {"notes": ["The remaining notes are on the crystal's structure and ground state.", "The magnetic order is undecided, since the lowest states are too close to rank with confidence.", "The gap depends on the order: in r²SCAN and on the same k-points, another state, with a net moment of 7.0 μB per formula unit, has a gap that is 0.07 eV narrower."]}, "run_times": {"this_property": ["r²SCAN single point with electric field gradients (80 atoms, 32 k-points, spin-polarised): 4.5 min on 16 vCPUs (Intel Xeon)."]}}